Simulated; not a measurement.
{"formula": "LiGeBO4", "space_group": "I-4", "property": "point defect", "of": {"defect": "interstitial H"}, "method": {"name": "r²SCAN supercell at one k-point, searched from several starting structures in PBEsol, corrected for its size, and set against HSE06's band edges", "program": "VASP 6.6.1, with our DFT code for the band edges and the permittivity, and pydefect 0.10.1 for the correction", "known_error": "Hydrogen's levels were 0.07 eV from measured ones on average in eight semiconductors, though in wide gaps it came out deep where a shallow state is also seen; formation energies were 0.5 eV off for Schottky and Frenkel pairs, nearly all in halides, and a like calculation of neutral oxygen vacancies was 0.8 eV off."}, "notes": ["Charges from +1 to −1 were calculated, in a supercell of 91 atoms whose images lie 10.1 Å apart. There, at one mean-value k-point, away from Γ, VASP relaxed nine defect structures with PBEsol, and then, with r²SCAN, the best at each charge that the defect held. A relaxation stops, often at its first step in the second functional, once it is predicted to gain under 4 meV more in the first or 8 meV in the second, and that gain is counted. One that runs out of steps may have up to 50 meV left. The size correction (after Kumagai and Oba) uses a static permittivity of 6.0 to 6.9 by axis.", "Only its likeliest places were calculated, so a lower one may have been missed. Only the nearest neighbours are listed, so longer bonds may be left out. HSE06 often makes so wide a gap too narrow, by a few tenths of an eV or, in the widest, by over 2 eV, so levels may lie further from one edge or both than is given, and one just inside the true gap may be missed. The edges' error also passes into the formation energies of charged states, and of those with a shallow or localised carrier.", "The remaining notes are on the crystal's structure and ground state.", "The gap in r²SCAN is typically 20 to 30% too narrow, by our tests."], "structure": {"cell": {"a": 4.496, "c": 6.909}, "sites": [["Li", "2a", 0, 0, 0], ["Ge", "2b", 0, 0, 0.5], ["B", "2c", 0, 0.5, 0.25], ["O", "8g", 0.1706, 0.287, 0.3679]], "relaxed_in": "r²SCAN", "starting_structure": "a measured one from the Crystallography Open Database"}, "values": {"host_band_gap_eV": 6.79, "stable_charges": [1, -1], "transition_levels": [{"charges": "+1/-1", "above_valence_band_eV": 4.72, "below_conduction_band_eV": 2.07}], "formation_energy_with_fermi_level_at_valence_band_top_eV": {"+1": -2.21, "0": 3.03, "-1": 7.22}, "formation_energy_with_fermi_level_in_mid_gap_eV": 1.18, "growth_for_these_energies": {"favours_the_defect": "most", "chemical_potentials_from_elements_at_0_K_eV": {"H": -0.71}, "in_equilibrium_with": ["H₂ gas at 1000 K and 1 bar"]}}, "ground_state": {"method": "r²SCAN", "program": "our DFT code", "energy_above_hull_meV_per_atom": 0, "magnetic_order": "none"}, "notes_on_the_results": {"notes": ["Aligned by the mean electrostatic potential, HSE06's valence-band top lies 0.88 eV below r²SCAN's, and its conduction-band bottom 0.38 eV above r²SCAN's, whose gap is 5.52 eV with the supercell's settings. Unless it is said below, a deep level stays put while those edges move, so its depth changes by that edge's shift.", "The level (+1/−1) takes more than one electron at once (negative U), and there the charge 0 lies 0.53 eV higher.", "At a charge of +1, it has 1 O at 1.00 Å. At a charge of −1, it has 1 Ge at 1.54 Å.", "H₂ is taken as no richer than at 1000 K and 1 bar, and all else is at 0 K. Steam and hydrogen's other gaseous compounds are counted only as solids at 0 K, so in a crystal that hydrogen reduces easily the true formation energy is higher. With the Fermi level less than 2.21 eV above the valence-band top its energy is below zero, so it would form until it had pushed the Fermi level back."]}, "run_times": {"this_property": ["Our DFT code, r²SCAN single point (7 atoms, 5×5×5 k-mesh): 3 s on 4 vCPUs (AMD EPYC 9R45).", "Our DFT code, HSE06 single point with band energies (7 atoms, 75 k-points, bands at 3 k-points): 15 s on 16 vCPUs (AMD EPYC).", "Our DFT code, r²SCAN single point with band energies (7 atoms, 245 k-points, bands at 4 k-points): 6 s on 4 vCPUs (AMD EPYC).", "Our DFT code, r²SCAN DFPT Γ-point phonons, permittivity and Born charges with their ground state (7 atoms, 5×5×5 k-mesh, further k-points of its own for the field's response): 13 s on 4 vCPUs (AMD EPYC 9R45).", "pydefect, finite-size charge corrections, 9 runs: 2 s each on 4 vCPUs (Intel Xeon), summing to 18 s.", "Its runs, timed or not, include those on the perfect crystal, and any on an element, but not those behind its hull of competing phases."]}}